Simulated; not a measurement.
{"formula": "Na2In2SiS6", "space_group": "Cc", "property": "relaxed structure and ground state", "method": {"name": "r²SCAN+D4", "program": "dft", "in_general": "The crystal is relaxed with density functional theory in a plane-wave PAW code, using r²SCAN+D4, with spin. That is r²SCAN, a meta-GGA functional, with the D4 correction for dispersion forces. DFT starts from a learned potential's guess (PET-MAD or PET-OMat) where that lies near the starting structure, and from the starting structure too where the guess goes far. A few collinear magnetic orders are tried wherever a moment survives, and the relaxation keeps the starting symmetry unless such an order lowers it. All this is at 0 K, for perfectly ordered crystals, without zero-point energy, spin–orbit coupling or a Hubbard U. D4 adds an attraction between pairs of atoms, whose strength goes by their elements, their numbers of neighbours and their estimated charges, and a term for triples. For many elements the pairs' strength can change abruptly with the number of neighbours, which put steps of up to 40 meV per atom in the energies of their measured crystals as we scaled the cells. Such steps turned up with Be, Na, Mg, K, Ca, Cr, Mn, Fe, Co, Ni, Rb, Sr, Tc, Ru, Pd, In, Sn, Cs, Ba, Eu, Re, Os, Tl and Pb, though seldom with some of them. Smaller ones, of up to about 7 meV per atom, also turned up with some of the other elements, most often Mo and W."}, "notes": ["The dispersion term of r²SCAN+D4 can change abruptly with an atom's number of neighbours. As we scaled measured crystals' cells, this put steps of up to 18 meV per atom in the energies of some with Na, and of up to 8 meV per atom in the energies of some with In. We didn't check this crystal or its elements' references for such a step. One could make its cell and energy wrong."], "structure": {"cell": {"a": 12.066, "b": 7.79, "c": 12.245, "beta": 108.63}, "sites": [["Na", "4a", 0, 0.0748, 0], ["Na", "4a", 0.2219, 0.3068, 0.6734], ["In", "4a", 0.0401, 0.4129, 0.3164], ["In", "4a", 0.3562, 0.0587, 0.0126], ["Si", "4a", 0.2943, 0.2184, 0.258], ["S", "4a", 0.0211, 0.2757, 0.4888], ["S", "4a", 0.2206, 0.0009, 0.3132], ["S", "4a", 0.2209, 0.2443, 0.0765], ["S", "4a", 0.253, 0.4429, 0.3392], ["S", "4a", 0.4188, 0.2026, 0.6297], ["S", "4a", 0.48, 0.2222, 0.3059]], "relaxed_in": "r²SCAN+D4", "starting_structure": "a measured one from the Crystallography Open Database", "before_relaxation": {"space_group": "Cc", "cell": {"a": 11.983, "b": 7.786, "c": 12.126, "beta": 108.15}, "sites": [["Na", "4a", 0, 0.0696, 0], ["Na", "4a", 0.2175, 0.3169, 0.661], ["In", "4a", 0.0348, 0.4168, 0.3085], ["In", "4a", 0.3516, 0.0585, 0.0054], ["Si", "4a", 0.2909, 0.22, 0.2539], ["S", "4a", 0.0159, 0.2791, 0.4813], ["S", "4a", 0.216, 0.0031, 0.3085], ["S", "4a", 0.2194, 0.2454, 0.0715], ["S", "4a", 0.2478, 0.4441, 0.3333], ["S", "4a", 0.4147, 0.1982, 0.623], ["S", "4a", 0.4765, 0.2237, 0.3024]]}}, "values": {"volume_Å3_per_atom": 24.79, "density_g_per_cm3": 3.02, "formation_energy_eV_per_atom": -1.032, "band_gap_eV": 2.84, "least_direct_gap_eV": 2.84, "magnetic_order": "none"}, "measured": ["Measured at an unlisted temperature: a = 11.983 Å, b = 7.786 Å, c = 12.126 Å and β = 108.15° (Yohannan and Vidyasagar, Journal of Solid State Chemistry, 2016; COD 1561502). The relaxed volume is 1.4% larger. In the measured cell, the relaxed fractional coordinates put every atom within 0.11 Å of its measured place."], "notes_on_the_results": {"notes": ["Relaxed Na₂In₂SiS₆: space group Cc, 22 atoms in the primitive cell, 24.79 Å³ per atom, 3.02 g/cm³", "Neighbours: Na1 has 5 S at 2.74 to 3.00 Å [distorted NaS₅ trigonal bipyramid]. Na2 has 4 S (1 at 2.72, 2 at 2.75 and 1 at 2.95 Å) [NaS₄, with angles of 92 to 123°]. In1 and In2 have 4 S at 2.44 to 2.51 Å [InS₄ tetrahedron, angles 97 to 117°]. Si has 4 S (2 at 2.12, 1 at 2.13 and 1 at 2.15 Å) [SiS₄ tetrahedron, angles 104 to 116°]. S1 and S5 have 2 In at 2.44 to 2.47 Å (100 to 103° apart) and 2 Na at 2.72 to 2.75 Å. S2, S3 and S6 have 1 Si at 2.12 to 2.13 Å, 1 In at 2.49 to 2.51 Å and 1 Na at 2.80 to 2.95 Å. S4 has 1 Si at 2.15 Å, 1 In at 2.50 Å and 2 Na at 2.75 and 3.00 Å. The shortest In–Si distance is 3.55 Å, Na–Si 3.58 Å, In–In 3.76 Å and Na–In 3.89 Å.", "DFT ends in this structure both from the starting structure and from a learned potential's guess.", "Formation energy: −1.032 eV per atom, from bcc Na (space group Im-3m), fcc In (space group Fm-3m, not its usual form), Si (space group Fd-3m) and orthorhombic S₈ (space group Fddd).", "Magnetism: no moments survive from a start with parallel spins.", "Band gap (r²SCAN+D4): 2.84 eV, direct, at Γ."]}, "run_times": {"this_calculation": ["The learned potential PET-MAD, first guess at the structure, which DFT may not use (22 atoms): 13 s on 4 vCPUs (AMD EPYC).", "r²SCAN+D4 single point, 3 runs (22 atoms): from 13 s (24 k-points, spin-polarised) to 20 s (72 k-points) on 16 vCPUs (Intel Xeon), summing to 46 s.", "r²SCAN+D4 relaxation, 2 runs (22 atoms): 14 s (24 k-points, 7 steps) and 22 s (15 k-points, 10 steps) on 16 vCPUs.", "r²SCAN+D4 single point with band energies (22 atoms, 24 k-points, bands at 54 k-points): 14 s on 16 vCPUs (AMD EPYC).", "r²SCAN+D4 single point with band energies (22 atoms, 24 k-points, bands at 5 k-points): 32 s on 4 vCPUs (AMD EPYC).", "Together these used 29 vCPU-minutes."]}}